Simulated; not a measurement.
{"material": "amorphous SiO₂/largely crystalline HfO₂ with an oxide layer of 50% In and 50% Sr", "family": "dipole layers between amorphous silica and largely crystalline hafnia", "design": {"dopant": "Sr", "codopant": "In", "share": 50}, "added_cations_1e14_per_cm2": {"In": 3.63, "Sr": 3.63}, "method": "Learned potentials made this structure. NEP89 quenched the two films, and PET-MAD relaxed them, and then, with every mass set to 25 u, melted the middle of the stack at 5000 K, held it at 3200 K for 4.5 ps, cooled it to 1400 K in 9 ps and then to 100 K, and relaxed it. r²SCAN at 500 eV (PAW, Γ point, dipole correction) then relaxed it for up to 12 steps, towards 0.12 eV/Å. Atoms tagged 0 stayed where the potentials put them, and those tagged 2 moved as one body. The undoped stacks' and crystalline oxides' values were calculated beforehand in the DFT code, with the same PAW files. A threshold shift is the vacuum step of a blank, which is the same stack with a layer of HfO₂, less this stack's.", "check_against_measurements": "This method missed its check: for six elements, differences between mean shifts were 0.32 V off, where 0.25 was allowed and predicting no change gives 0.44. That supports a large change's direction, and not its size. The other quantities are unchecked. No measured shift was compared for In. Measured with Sr alone, in other stacks: the most negative of five caps of unknown dose (Kirsch et al., Applied Physics Letters, 2008), whose shifts were 0.25 to 0.6 V in size (Sivasubramani et al., VLSI Symposium 2007).", "limits": "There is no silicon channel, gate metal or fixed charge, and the layer was put at the interface by hand. The potentials have no explicit long-range electrostatics. PET-MAD's energies favour large dipoles more than r²SCAN's do, so it probably exaggerates differences between layers. The slab's free faces can set its gap. The melt's height is fixed by an assumed volume for each oxide, which the added thickness mostly repeats.", "note": "This is one small glass. Its step scatters from glass to glass by 0.6 to 1.2 V, depending on the layer, so only the mean of many is a prediction. A state's shares are as the DFT code divides it among the atoms, and another division would give other shares.", "zero_of_the_shifts": "The blank only adds HfO₂ to HfO₂, which should shift nothing, yet its vacuum step lies 0.26 ± 0.05 V from that of the stack with no layer, for an unknown cause. So the zero of these shifts is unsure by about that much, and those from the blank were mostly more negative than the measured ones.", "threshold_shift_of_all_cells_V": {"mean": -0.814, "standard_error": 0.07, "cells": 127, "mean_from_the_stack_with_no_layer": -0.549}, "r2SCAN": {"vacuum_step_hafnia_less_silica_eV": -2.159, "slab_gap_eV": 2.913, "highest_filled_state_shares": {"Si": 0.04, "O": 0.95, "Hf": 0.0, "In": 0.0, "Sr": 0.01}, "lowest_empty_state_shares": {"Si": 0.04, "O": 0.57, "Hf": 0.1, "In": 0.25, "Sr": 0.04}, "threshold_shift_V": 0.381, "largest_force_left_eV_per_angstrom": 0.1, "dopants": {"In": {"effective_coordination_number": 4.39, "oxygen_bond_angstrom": 2.095, "share_of_its_oxygens_on_Si": 0.53, "share_of_its_oxygens_on_Hf": 0.58}, "Sr": {"effective_coordination_number": 4.97, "oxygen_bond_angstrom": 2.548, "share_of_its_oxygens_on_Si": 0.55, "share_of_its_oxygens_on_Hf": 0.59}}, "Si_O_Si_bridges": 39, "oxygens_on_one_Si": 18, "O_O_bonds": 0}, "structure_from_the_learned_potentials": {"cell_angstrom": [10.5, 10.5, 29.0], "elements": "Si O O Si O O O O O O O O O O Si O O O O Si O Si O Si O O O Si O O Si O Si Si O O O O O Si O O Si Si Si Si Si O O O O O O Si Si O O O Si Si Si Si O O O O O O Si Si O O O O O Hf O O Hf Hf O O O Hf Hf O Hf O Hf O O Hf O O O O O O O O O O Hf Hf O Hf O Hf Hf Hf O O Hf O O O O O O O O Hf O O O O O O Hf O O Hf O Hf Hf O Hf O Hf Hf Hf O O O O O O In Sr O O Sr O In Sr Sr In In O O O O", "tags": "011000001100101101111111010100100110011011101011111001101100001100000110122221121212221222111222221221211121111121112211121121211222111122212122111111111111111111", "positions_angstrom": [[5.218, 5.362, 7.888], [0.479, 6.734, 11.813], [9.255, 3.353, 9.197], [4.324, 3.213, 5.999], [1.137, 1.319, 5.815], [6.629, 0.207, 6.018], [0.399, 10.289, 7.969], [4.559, 6.758, 7.329], [2.818, 6.548, 10.425], [0.586, 5.444, 9.5], [2.836, 3.386, 5.358], [2.194, 7.564, 6.545], [0.893, 8.24, 9.845], [7.838, 1.337, 8.135], [2.344, 2.398, 9.15], [8.543, 5.802, 9.963], [4.456, 1.588, 6.128], [9.03, 9.31, 9.632], [5.211, 7.665, 10.807], [9.05, 8.254, 15.558], [5.16, 5.477, 9.484], [3.907, 10.27, 9.087], [0.142, 1.091, 14.755], [5.914, 4.119, 14.028], [0.028, 6.51, 5.397], [9.331, 9.999, 12.195], [10.154, 7.907, 7.55], [1.208, 6.665, 10.35], [5.563, 3.87, 5.123], [4.366, 4.037, 7.422], [1.021, 2.918, 11.788], [4.326, 9.26, 6.177], [7.028, 4.199, 5.825], [9.521, 4.981, 9.036], [1.703, 7.339, 18.72], [3.38, 8.829, 8.541], [7.637, 2.713, 6.033], [4.43, 10.194, 10.611], [5.379, 9.048, 17.716], [1.472, 2.885, 6.094], [2.25, 5.835, 14.269], [6.903, 9.572, 11.332], [5.329, 9.132, 11.446], [0.607, 7.782, 6.227], [2.679, 4.382, 13.782], [0.201, 0.11, 6.348], [8.371, 10.111, 10.874], [4.658, 5.268, 11.924], [1.131, 2.509, 10.244], [6.876, 5.436, 13.852], [4.665, 9.091, 12.909], [1.792, 2.91, 7.685], [9.182, 0.542, 6.036], [4.396, 6.28, 10.708], [8.035, 2.306, 9.417], [9.522, 5.233, 7.446], [6.703, 3.067, 9.775], [2.709, 0.815, 8.956], [10.381, 8.952, 8.782], [7.81, 1.194, 6.533], [5.103, 0.162, 6.57], [3.623, 8.076, 7.116], [3.586, 3.094, 9.85], [8.336, 1.227, 10.663], [5.194, 0.178, 8.177], [0.514, 9.245, 5.513], [6.644, 5.122, 7.12], [0.252, 3.848, 5.621], [9.777, 5.136, 5.859], [1.584, 1.642, 14.27], [2.179, 4.016, 12.295], [8.309, 4.967, 5.137], [8.008, 1.506, 16.294], [5.422, 8.465, 22.052], [5.424, 5.746, 21.868], [1.926, 7.0, 23.449], [1.925, 5.746, 21.868], [6.44, 3.668, 15.563], [8.726, 5.646, 19.698], [5.42, 1.745, 23.441], [1.863, 9.896, 18.02], [3.67, 0.452, 23.806], [0.176, 2.043, 17.517], [7.171, 9.582, 22.338], [0.173, 4.337, 22.355], [1.92, 3.22, 22.059], [0.05, 4.09, 16.99], [7.169, 2.892, 23.875], [8.919, 1.745, 23.444], [8.922, 3.223, 22.062], [3.807, 9.403, 20.015], [1.363, 7.25, 15.299], [8.678, 4.552, 17.82], [7.171, 8.146, 23.871], [1.916, 0.496, 21.854], [8.926, 5.751, 21.874], [8.919, 0.498, 21.855], [1.924, 8.467, 22.051], [0.167, 4.775, 20.054], [0.17, 2.891, 23.877], [5.42, 0.494, 21.854], [3.064, 8.182, 16.052], [3.672, 4.335, 22.348], [9.753, 0.629, 16.492], [5.556, 4.158, 18.038], [3.335, 8.546, 18.2], [3.674, 8.148, 23.87], [2.031, 5.464, 19.518], [7.067, 2.889, 17.614], [6.499, 10.326, 16.621], [7.201, 9.736, 20.238], [0.479, 5.991, 16.508], [5.423, 6.998, 23.45], [1.915, 3.218, 14.777], [2.815, 0.81, 14.894], [1.984, 4.213, 17.958], [7.169, 0.45, 23.81], [3.676, 5.703, 23.822], [9.513, 3.917, 15.298], [9.821, 7.568, 14.267], [5.66, 1.461, 17.437], [3.673, 9.583, 22.334], [6.883, 6.725, 19.491], [3.612, 4.399, 20.239], [7.173, 5.703, 23.828], [4.144, 6.763, 19.072], [8.923, 8.469, 22.06], [0.074, 10.038, 20.123], [8.672, 0.413, 19.823], [5.423, 3.219, 22.056], [0.18, 5.704, 23.831], [1.919, 1.745, 23.442], [7.194, 4.374, 20.282], [5.432, 5.26, 19.669], [3.621, 9.502, 14.515], [10.448, 8.739, 16.391], [0.174, 9.585, 22.336], [0.168, 0.45, 23.811], [8.925, 7.002, 23.456], [0.166, 8.709, 18.543], [7.172, 4.337, 22.353], [8.012, 2.057, 19.11], [3.67, 2.892, 23.871], [0.177, 8.148, 23.87], [1.523, 1.584, 12.659], [6.245, 3.039, 12.859], [9.525, 7.368, 19.312], [8.005, 5.288, 15.644], [8.55, 1.845, 13.361], [5.34, 10.279, 15.168], [4.248, 4.13, 14.275], [3.898, 3.058, 16.567], [10.057, 3.364, 12.251], [5.192, 3.488, 10.973], [1.974, 1.188, 19.577], [8.824, 5.511, 12.184], [0.232, 8.618, 12.548], [5.734, 8.415, 19.727], [8.28, 9.676, 15.405], [8.069, 7.21, 16.265], [1.799, 8.77, 13.824], [8.988, 10.009, 18.044]]}, "structure_after_r2SCAN": {"cell_angstrom": [10.5, 10.5, 29.0], "elements": "Si O O Si O O O O O O O O O O Si O O O O Si O Si O Si O O O Si O O Si O Si Si O O O O O Si O O Si Si Si Si Si O O O O O O Si Si O O O Si Si Si Si O O O O O O Si Si O O O O O Hf O O Hf Hf O O O Hf Hf O Hf O Hf O O Hf O O O O O O O O O O Hf Hf O Hf O Hf Hf Hf O O Hf O O O O O O O O Hf O O O O O O Hf O O Hf O Hf Hf O Hf O Hf Hf Hf O O O O O O In Sr O O Sr O In Sr Sr In In O O O O", "tags": "011000001100101101111111010100100110011011101011111001101100001100000110122221121212221222111222221221211121111121112211121121211222111122212122111111111111111111", "positions_angstrom": [[5.218, 5.362, 7.888], [0.531, 6.676, 11.806], [9.309, 3.335, 9.181], [4.324, 3.213, 5.999], [1.137, 1.319, 5.815], [6.629, 0.207, 6.018], [0.399, 10.289, 7.969], [4.559, 6.758, 7.329], [2.848, 6.548, 10.41], [0.641, 5.434, 9.452], [2.836, 3.386, 5.358], [2.194, 7.564, 6.545], [0.882, 8.231, 9.86], [7.838, 1.337, 8.135], [2.362, 2.382, 9.131], [8.619, 5.78, 9.996], [4.456, 1.588, 6.128], [9.021, 9.293, 9.614], [5.233, 7.651, 10.8], [9.048, 8.131, 15.505], [5.175, 5.461, 9.484], [3.907, 10.267, 9.081], [0.154, 0.958, 14.742], [5.928, 3.988, 14.05], [0.028, 6.51, 5.397], [9.314, 9.933, 12.191], [10.154, 7.907, 7.55], [1.237, 6.645, 10.333], [5.563, 3.87, 5.123], [4.366, 4.037, 7.422], [1.064, 2.831, 11.788], [4.326, 9.26, 6.177], [7.028, 4.199, 5.825], [9.567, 4.967, 9.033], [1.703, 7.14, 18.726], [3.38, 8.829, 8.541], [7.637, 2.713, 6.033], [4.405, 10.178, 10.614], [5.376, 8.87, 17.718], [1.472, 2.885, 6.094], [2.263, 5.713, 14.26], [6.888, 9.608, 11.299], [5.328, 9.124, 11.428], [0.607, 7.782, 6.227], [2.706, 4.261, 13.791], [0.201, 0.11, 6.348], [8.375, 10.098, 10.858], [4.671, 5.246, 11.922], [1.161, 2.471, 10.237], [6.883, 5.306, 13.877], [4.694, 9.062, 12.905], [1.792, 2.91, 7.685], [9.182, 0.542, 6.036], [4.418, 6.262, 10.708], [8.08, 2.302, 9.416], [9.522, 5.233, 7.446], [6.783, 3.095, 9.84], [2.706, 0.801, 8.93], [10.381, 8.952, 8.782], [7.81, 1.194, 6.533], [5.103, 0.162, 6.57], [3.623, 8.076, 7.116], [3.622, 3.058, 9.821], [8.402, 1.213, 10.65], [5.194, 0.178, 8.177], [0.514, 9.245, 5.513], [6.644, 5.122, 7.12], [0.252, 3.848, 5.621], [9.777, 5.136, 5.859], [1.59, 1.523, 14.255], [2.248, 3.89, 12.297], [8.309, 4.967, 5.137], [8.026, 1.362, 16.309], [5.396, 8.23, 22.05], [5.397, 5.511, 21.865], [1.899, 6.766, 23.447], [1.898, 5.512, 21.865], [6.448, 3.515, 15.58], [8.712, 5.427, 19.706], [5.394, 1.51, 23.438], [1.839, 9.691, 18.012], [3.644, 0.217, 23.803], [0.22, 1.898, 17.461], [7.145, 9.348, 22.336], [0.146, 4.103, 22.353], [1.893, 2.985, 22.056], [0.067, 3.948, 16.925], [7.142, 2.657, 23.873], [8.893, 1.51, 23.441], [8.895, 2.988, 22.06], [3.772, 9.199, 20.013], [1.357, 7.137, 15.245], [8.697, 4.378, 17.808], [7.145, 7.912, 23.869], [1.889, 0.262, 21.852], [8.9, 5.516, 21.871], [8.892, 0.263, 21.852], [1.898, 8.232, 22.049], [0.156, 4.549, 20.074], [0.143, 2.657, 23.874], [5.394, 0.259, 21.851], [3.057, 8.037, 16.032], [3.645, 4.1, 22.345], [9.77, 0.478, 16.482], [5.558, 3.961, 18.037], [3.319, 8.344, 18.187], [3.647, 7.914, 23.868], [2.003, 5.264, 19.524], [7.104, 2.703, 17.646], [6.526, 10.143, 16.648], [7.186, 9.513, 20.232], [0.462, 5.867, 16.457], [5.396, 6.764, 23.448], [1.916, 3.097, 14.772], [2.825, 0.699, 14.886], [1.98, 4.086, 17.927], [7.142, 0.216, 23.808], [3.649, 5.469, 23.82], [9.495, 3.78, 15.262], [9.819, 7.47, 14.204], [5.708, 1.275, 17.498], [3.646, 9.348, 22.332], [6.882, 6.51, 19.543], [3.587, 4.19, 20.234], [7.147, 5.469, 23.826], [4.164, 6.577, 19.065], [8.897, 8.235, 22.058], [0.052, 9.778, 20.12], [8.664, 0.177, 19.818], [5.396, 2.984, 22.054], [0.154, 5.47, 23.828], [1.892, 1.51, 23.44], [7.168, 4.14, 20.27], [5.412, 5.049, 19.668], [3.632, 9.387, 14.514], [10.446, 8.597, 16.35], [0.147, 9.35, 22.334], [0.141, 0.215, 23.809], [8.899, 6.767, 23.454], [0.146, 8.488, 18.504], [7.145, 4.102, 22.35], [8.095, 1.856, 19.117], [3.643, 2.658, 23.869], [0.15, 7.913, 23.867], [1.535, 1.474, 12.643], [6.228, 2.921, 12.869], [9.527, 7.129, 19.274], [7.998, 5.158, 15.669], [8.577, 1.776, 13.35], [5.321, 10.156, 15.236], [4.265, 4.016, 14.3], [3.934, 2.854, 16.557], [10.114, 3.294, 12.272], [5.205, 3.452, 10.978], [1.996, 0.952, 19.582], [8.888, 5.425, 12.218], [0.253, 8.578, 12.493], [5.711, 8.204, 19.709], [8.282, 9.553, 15.369], [8.074, 7.095, 16.234], [1.802, 8.686, 13.81], [8.988, 9.824, 18.02]]}, "run_times": ["melt and quench of 2 cells with the learned potential PET-MAD, 64 runs (162 atoms): 3,182 to 5,678 s each on 4 vCPUs (AMD EPYC, Intel Xeon).", "r²SCAN relaxation, 128 runs (162 atoms): 132 to 921 s each on 16 vCPUs (AMD EPYC, Intel Xeon).", "HSE06 single point, 4 runs (162 atoms): 503 to 770 s each on 16 vCPUs (AMD EPYC)."]}